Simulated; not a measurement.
{"formula": "C26H26Cd2N4O10", "space_group": "P-1", "property": "relaxed structure and formation energy", "method": {"name": "r²SCAN+rVV10", "program": "dft", "known_error": "On molecular and organic crystals with hydrogen in our tests, none with a Hubbard U, it put 14 formation energies 0.1 eV per atom below their measured enthalpies, and made volumes 5% too small, on average. Its competing phases and elements may have used any of our builds. Put on one zero, their energies agreed within 0.13 meV per atom in nine of ten, but about one magnetic run in fifty ended in another state."}, "notes": ["The hull is built from a list of measured and predicted phases of these elements, in the same method. Most of those were relaxed by a learned potential and then loosely by DFT, which in a few left the potential's cell as it was.", "The formation energy leaves out zero-point energy, which matters with so much hydrogen.", "An organic compound can lie far above the hull and still keep, since its bonds change only over high barriers.", "The groups are judged by their atoms' distances, and leave out bonds to metals.", "A label such as N1 counts that element's sites, in the structure's order.", "The formation energy is relative to N₂ molecules, H₂ molecules, hcp Cd, graphite and O₂ molecules.", "Our list of phases has no other structure of this formula, so none was compared.", "The gap in r²SCAN+rVV10 is typically 20 to 30% too narrow, by our tests."], "values": {"formation_energy_eV_per_atom": -0.386, "energy_above_hull_meV_per_atom": 151, "cohesive_energy_eV_per_atom": 4.97, "band_gap_eV": 3.53, "gap_is_direct": false, "least_direct_gap_eV": 3.55, "density_g_per_cm3": 1.99, "volume_Å3_per_atom": 9.58, "magnetic_order": "none", "covalent_groups_of_non_metals_per_formula_unit": {"C10H14N4": 1, "C8H4O4": 2, "H2O": 2}, "dimensions_of_bonding": 2, "is_polar": false, "nearest_neighbours_Å": {"H–O": 0.98, "H–C": 1.08, "C–O": 1.26, "N–C": 1.32, "C–C": 1.37, "N–Cd": 2.23}, "neighbours": {"N1": "3 C (1 at 1.35, 1 at 1.37 and 1 at 1.46 Å)", "N2": "2 C at 1.32 and 1.37 Å (107° apart) and 1 Cd at 2.23 Å", "H1, H2, H3, H4, H5, H6, H7, H8, H9, H10 and H12": "1 C at 1.08 to 1.10 Å", "H11": "1 O at 0.98 Å, facing 1 O at 1.84 Å (O–H···O 150°)", "H13": "1 O at 0.98 Å, facing 1 O at 1.71 Å (O–H···O 163°)", "Cd": "1 N at 2.23 Å and 6 O (5 at 2.31 to 2.43 and 1 at 2.75 Å)", "C1": "1 H at 1.08 Å and 2 N at 1.32 and 1.35 Å (N–C–N 110°)", "C2": "2 H at 1.09 and 1.10 Å (106° apart) and 2 C at 1.52 Å (C–C–C 113°)", "C3 and C5": "1 H at 1.08 Å, 1 C at 1.37 Å and 1 N at 1.37 Å (C–C–N 106 to 109°)", "C4": "2 H at 1.09 Å (110° apart), 1 N at 1.46 Å and 1 C at 1.52 Å (N–C–C 111°)", "C6 and C7": "2 O at 1.26 to 1.28 Å (122° apart) and 1 C at 1.49 Å", "C8, C11, C12 and C13": "1 H at 1.08 Å and 2 C at 1.39 to 1.40 Å (C–C–C 120°)", "C9 and C10": "3 C at 1.39 to 1.49 Å", "O1": "1 C at 1.26 Å and 2 Cd at 2.31 and 2.75 Å", "O2, O3 and O4": "1 C at 1.26 to 1.28 Å and 1 Cd at 2.33 to 2.43 Å (C–O–Cd 90 to 103°)", "O5": "2 H at 0.98 Å (101° apart) and 1 Cd at 2.38 Å"}, "shortest_distances_of_other_pairs_Å": {"Cd–C": 2.73}, "lowest_mixture_of_other_formulas": [{"formula": "C", "share_of_atoms": 0.375}, {"formula": "NH3·H2O", "space_group": "Pbca", "share_of_atoms": 0.309, "formation_energy_eV_per_atom": -0.675}, {"formula": "Cd(OH)2", "space_group": "Cm", "share_of_atoms": 0.147, "formation_energy_eV_per_atom": -1.19, "structure_is_from": "the Materials Project"}, {"formula": "(NH4)2CO3·H2O", "space_group": "Pnma", "share_of_atoms": 0.125, "formation_energy_eV_per_atom": -0.855, "structure_is_from": "OQMD"}, {"formula": "H2O", "space_group": "R-3", "share_of_atoms": 0.044, "formation_energy_eV_per_atom": -1.067, "structure_is_from": "the Materials Project"}], "energy_above_that_mixture_meV_per_atom": 151}, "structure": {"cell": {"a": 8.297, "b": 9.079, "c": 10.054, "alpha": 70.39, "beta": 66.08, "gamma": 79.93}, "sites": [["N", "2i", 0.0456, 0.0111, 0.2219], ["N", "2i", 0.0869, 0.8155, 0.9172], ["H", "2i", 0.0659, 0.1561, 0.4814], ["H", "2i", 0.1272, 0.2463, 0.1197], ["H", "2i", 0.1213, 0.8629, 0.5493], ["H", "2i", 0.1067, 0.186, 0.7132], ["H", "2i", 0.1573, 0.5482, 0.5562], ["H", "2i", 0.2094, 0.8321, 0.2966], ["H", "2i", 0.2572, 0.0253, 0.2743], ["H", "2i", 0.2759, 0.9666, 0.8904], ["H", "2i", 0.4083, 0.901, 0.4535], ["H", "2i", 0.4769, 0.2063, 0.3404], ["H", "2i", 0.4806, 0.6689, 0.0632], ["H", "2i", 0.4952, 0.2224, 0.756], ["H", "2i", 0.4684, 0.3068, 0.1048], ["Cd", "2i", 0.176, 0.5874, 0.0474], ["C", "2i", 0.0408, 0.1605, 0.136], ["C", "2i", 0.0394, 0.923, 0.4829], ["C", "2i", 0.0867, 0.0639, 0.7744], ["C", "2i", 0.1522, 0.9447, 0.315], ["C", "2i", 0.1679, 0.9551, 0.8617], ["C", "2i", 0.2498, 0.459, 0.7997], ["C", "2i", 0.2462, 0.4548, 0.3067], ["C", "2i", 0.2543, 0.4514, 0.5532], ["C", "2i", 0.312, 0.3863, 0.4336], ["C", "2i", 0.3197, 0.3918, 0.6694], ["C", "2i", 0.4332, 0.2584, 0.4326], ["C", "2i", 0.4448, 0.2672, 0.6652], ["C", "2i", 0.4991, 0.1993, 0.548], ["O", "2i", 0.097, 0.5231, 0.8322], ["O", "2i", 0.1693, 0.5879, 0.2909], ["O", "2i", 0.273, 0.3756, 0.2155], ["O", "2i", 0.3458, 0.4505, 0.8734], ["O", "2i", 0.4341, 0.7177, 0.9828]], "relaxed_in": "r²SCAN+rVV10", "before_relaxation": {"source": "a measured one from the Crystallography Open Database", "space_group": "P-1", "cell": {"a": 8.542, "b": 9.243, "c": 10.109, "alpha": 70.03, "beta": 67.65, "gamma": 79.82}, "sites": [["N", "2i", 0.0363, 0.017, 0.2238], ["N", "2i", 0.0929, 0.8113, 0.9177], ["H", "2i", 0.0541, 0.1424, 0.4887], ["H", "2i", 0.1055, 0.2388, 0.12], ["H", "2i", 0.1112, 0.8733, 0.5423], ["H", "2i", 0.1137, 0.1599, 0.7274], ["H", "2i", 0.1634, 0.5305, 0.5576], ["H", "2i", 0.1944, 0.8475, 0.302], ["H", "2i", 0.2367, 0.0164, 0.2853], ["H", "2i", 0.2636, 0.9659, 0.8841], ["H", "2i", 0.4232, 0.8739, 0.4426], ["H", "2i", 0.4684, 0.2171, 0.361], ["H", "2i", 0.474, 0.679, 0.031], ["H", "2i", 0.4815, 0.2379, 0.7493], ["H", "2i", 0.4862, 0.3287, 0.0815], ["Cd", "2i", 0.1764, 0.5843, 0.0483], ["C", "2i", 0.0311, 0.1634, 0.1383], ["C", "2i", 0.0384, 0.926, 0.4816], ["C", "2i", 0.0881, 0.0548, 0.7776], ["C", "2i", 0.1436, 0.9483, 0.3165], ["C", "2i", 0.1696, 0.9483, 0.8642], ["C", "2i", 0.2378, 0.4583, 0.8045], ["C", "2i", 0.2468, 0.4557, 0.3068], ["C", "2i", 0.2487, 0.4492, 0.5564], ["C", "2i", 0.309, 0.3887, 0.4372], ["C", "2i", 0.3107, 0.3932, 0.6738], ["C", "2i", 0.4302, 0.2637, 0.4392], ["C", "2i", 0.4355, 0.2744, 0.671], ["C", "2i", 0.4934, 0.209, 0.5565], ["O", "2i", 0.0901, 0.5165, 0.834], ["O", "2i", 0.1735, 0.5864, 0.2873], ["O", "2i", 0.2739, 0.3766, 0.2183], ["O", "2i", 0.3287, 0.4519, 0.8793], ["O", "2i", 0.4346, 0.7075, 0.9807]]}}, "measured": ["Measured at 173 K: a = 8.542 Å, b = 9.243 Å, c = 10.109 Å, α = 70.03°, β = 67.65° and γ = 79.82° (Li et al., Crystal Growth & Design, 2005; COD 4505165). The relaxed volume is 6.0% smaller. In the measured cell, the relaxed fractional coordinates put every atom but H within 0.14 Å of its measured place, and every H within 0.33 Å. A measured place of H is often rough, above all where it was found with X-rays, which hardly see H and put it too near the atom that it is bonded to."], "notes_on_the_results": {"notes": ["DFT reaches this structure both by itself and after a learned potential has taken the relaxation's first steps. No distortion of lower symmetry was looked for, except any that an order of spins or orbitals brings, so the crystal may be unstable against one.", "Its volume ends 6% smaller than in the measured structure from which it began. The calculation leaves out thermal and zero-point expansion.", "Through its 1 N and 6 O, Cd shares an edge with 1 Cd. That count leaves out C.", "The strongest bonds, judged by their lengths, form layers, and the shortest contact between those is H–O at 1.71 Å. Between atoms other than H it is O–O at 2.66 Å.", "No moments survive from a start with parallel spins.", "The band gap is indirect, from a point near k = (0.17, 0.12, 0) to the zone-boundary point k = (0.5, 0.5, 0.5). The least direct gap lies at a point near k = (0.32, 0.23, 0.19). Here k is in the reciprocal axes of the conventional cell."]}, "run_times": {"relaxation_and_ground_state": ["The learned potential PET-MAD, first guess at the structure, which DFT may not use (68 atoms): 63 s on 4 vCPUs (AMD EPYC).", "r²SCAN+rVV10 single point, 2 runs (68 atoms, 18 k-points, spin-polarised): 19 to 22 s each on 16 vCPUs (AMD EPYC).", "r²SCAN+rVV10 relaxation, 4 runs (68 atoms): from 21 s (12 k-points, 7 steps) to 50 s (18 k-points, 14 steps) on 16 vCPUs (AMD EPYC), summing to 2.3 min.", "r²SCAN+rVV10 single point with band energies, 2 runs (68 atoms, 18 k-points): 24 s (bands at 52 k-points) and 30 s (bands at 78 k-points) on 16 vCPUs (AMD EPYC).", "Together these used 66 vCPU-minutes."]}}